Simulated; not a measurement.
{"material": "amorphous Ge₃₉Sb₁₆Te₄₅", "family": "selector and phase-change alloys", "design": {"base": "Te", "second": "Ge", "second_percent": 39, "third": "Sb", "third_percent": 16, "fourth": null, "fourth_percent": 0}, "nominal_atomic_percent": {"Ge": 39.0, "Sb": 16.0, "Te": 45.0}, "method": "One cell of this glass, which learned potentials quenched from the melt and DFT then relaxed. One cell's values scatter about the glass's. The melts were cooled under a load, which was chosen to bring six trial glasses near their measured densities. So fast a quench leaves more disorder than a real glass has, and the composition may really crystallise or unmix. VASP then calculated the cells in r²SCAN+rVV10 at one k-point, without spin. A cell counts as relaxed if no force is over 0.15 eV/Å. A learned potential proposes how the ions follow a strain or a field, and directions in which it slides are pinned. That can leave one cell's modulus a fifth too high. The moduli are Voigt's averages, an upper bound. Neighbours are counted within 0.4 Å of the sum of their covalent radii but not across four-membered rings, and their means are over the atoms. The mean bond length averages each kind of bond's median. The formation energy is from the elements' crystals and molecules, whose runs had their own cutoff and k-meshes, with no correction. The electrons' responses are plain r²SCAN's. The spectrum is of independent electrons on a finer mesh, with the empty bands raised by HSE06's shift. Tauc's line is fitted where α is 100,000 to 400,000 per cm. The index is at 1550 nm, from that spectrum alone. The index leaves out the defects' absorption, below the Tauc gap or under 0.25 eV in r²SCAN. A nearly gapless cell's index can be a fifth from the others'.", "check_against_measurements": {"summary": "Against measurements on chalcogenide films and glasses, this method's mean error, and its root-mean-square error in a change, were: density 3% low and 4% (32 cases, and 1 with no value); Young's modulus 14% low and 20% (32 cases); index 7% high and 11% (18 cases); dielectric constant κ 4% high and 24% (8 cases, and 2 with no value); Tauc gap 22% low and 29% (27 cases). Over amorphous materials of all sorts, they were 1% high and 2% for 50 bond lengths, and 1% high and 13% for 53 coordination numbers. Between like materials the Tauc gap did no better than predicting no change. There were too few cases to judge dielectric constant κ. No formation energy or thermal conductivity was compared.", "properties": {"density": {"bar": "met", "least_change_taken_as_resolved": "10%"}, "Young's modulus": {"bar": "missed, with an error in a change of 20%, against a bar of 13% and 44% for predicting no change", "least_change_taken_as_resolved": "22%"}, "refractive index": {"bar": "missed, with an error in a change of 11%, against a bar of 3.5% and 22% for predicting no change", "least_change_taken_as_resolved": "13%"}, "mean bond length": {"bar": "missed, with an error in a change of 2.7% among films, against a bar of 2% and 22% for predicting no change", "least_change_taken_as_resolved": "4%"}, "mean coordination number": {"bar": "missed, with an error in a change of 13% (15% among films), against a bar of 10% and 69% for predicting no change", "least_change_taken_as_resolved": "17%"}}, "failed": {"Tauc gap, between like materials": "an error in a change of 29%, against a bar of 9% and 24% for predicting no change"}}, "atoms_in_the_cell": {"Ge": 39, "Sb": 16, "Te": 45}, "density_g_per_cm3": 5.607, "youngs_modulus_gpa": 25.845, "mean_coordination": 3.04, "mean_bond_length_angstrom": 2.736, "formation_energy_ev_per_atom": 0.058, "refractive_index": 4.808, "tauc_gap_ev": 0.509, "bulk_modulus_gpa": 20.794, "shear_modulus_gpa": 9.996, "hse06_gap_between_levels_at_gamma_ev": 0.664, "failures": ["It gave no response to a field. Its gap in r²SCAN is under 0.25 eV, which is too narrow for a finite field."], "structure_from_the_learned_potential": {"cubic_cell_side_angstrom": 14.459, "positions_angstrom": {"Ge": [[10.659, 11.055, 10.365], [9.898, 13.305, 10.916], [6.503, 6.562, 7.206], [13.941, 8.241, 4.221], [11.287, 8.587, 7.603], [2.629, 4.815, 0.449], [12.511, 11.804, 13.602], [12.584, 3.582, 12.378], [3.756, 8.731, 11.448], [5.041, 1.765, 3.149], [1.733, 4.936, 12.577], [0.288, 11.162, 12.582], [2.051, 10.886, 14.307], [6.892, 4.418, 5.947], [8.878, 3.398, 2.158], [1.683, 3.081, 3.693], [8.499, 3.026, 4.605], [10.279, 3.357, 13.203], [9.251, 9.416, 0.061], [3.393, 12.751, 3.184], [6.0, 11.108, 0.365], [13.153, 5.214, 1.27], [13.699, 7.006, 9.973], [14.433, 9.356, 10.751], [0.556, 1.109, 7.048], [7.879, 11.884, 7.089], [2.365, 8.725, 1.111], [4.541, 6.663, 10.193], [4.645, 0.333, 6.915], [4.222, 7.965, 4.227], [3.866, 3.621, 7.088], [9.547, 5.692, 1.712], [8.704, 8.252, 4.567], [10.188, 9.855, 3.221], [13.043, 3.362, 9.994], [12.886, 2.749, 1.334], [14.068, 11.732, 3.066], [3.56, 14.243, 13.948], [2.37, 11.679, 5.274]], "Sb": [[11.063, 6.91, 10.187], [2.556, 12.594, 9.238], [7.195, 1.028, 13.648], [10.454, 1.691, 0.858], [0.841, 4.735, 9.655], [11.283, 14.308, 4.771], [12.741, 6.151, 13.238], [8.922, 14.009, 3.066], [6.337, 5.201, 13.314], [7.495, 12.83, 11.888], [9.836, 6.002, 13.522], [10.946, 4.44, 8.819], [12.49, 5.053, 6.409], [6.609, 10.312, 10.758], [6.504, 3.183, 0.955], [9.599, 0.534, 8.875]], "Te": [[4.383, 10.086, 2.558], [0.691, 3.977, 6.811], [9.606, 6.59, 6.388], [4.915, 1.09, 12.03], [8.674, 12.022, 14.443], [2.22, 9.52, 9.375], [7.129, 6.64, 9.771], [11.189, 9.679, 12.592], [11.883, 12.424, 1.652], [13.056, 0.968, 9.029], [7.21, 0.752, 5.016], [8.526, 2.565, 11.474], [6.368, 3.012, 8.048], [0.804, 13.383, 11.391], [10.663, 2.386, 5.916], [13.879, 1.64, 3.414], [2.921, 0.685, 4.692], [8.128, 11.478, 3.941], [2.012, 9.05, 5.446], [11.696, 14.081, 12.546], [12.867, 10.822, 9.058], [14.311, 2.156, 13.703], [1.66, 7.615, 12.772], [11.674, 6.289, 3.124], [1.023, 5.726, 2.364], [4.18, 4.362, 11.46], [6.923, 13.801, 8.949], [12.095, 10.129, 5.156], [2.682, 1.107, 8.804], [8.809, 9.828, 8.964], [4.082, 11.742, 12.818], [7.492, 6.974, 2.632], [13.761, 7.473, 7.331], [1.372, 13.018, 1.351], [4.572, 12.014, 6.708], [3.779, 6.341, 7.653], [14.168, 9.364, 1.757], [5.547, 13.832, 1.375], [2.893, 2.35, 1.303], [6.375, 8.892, 5.902], [7.046, 8.752, 13.06], [4.675, 4.35, 4.5], [4.626, 6.462, 0.731], [10.48, 12.858, 7.125], [0.615, 12.421, 7.122]]}}, "structure_relaxed_by_dft": {"cubic_cell_side_angstrom": 14.606, "positions_angstrom": {"Ge": [[10.808, 11.073, 10.504], [10.103, 13.365, 10.975], [6.661, 6.686, 7.255], [14.016, 8.319, 4.193], [11.241, 8.624, 7.824], [2.594, 4.878, 0.488], [12.708, 11.916, 13.755], [12.721, 3.574, 12.542], [3.86, 8.87, 11.58], [5.04, 1.747, 3.118], [1.712, 5.086, 12.727], [0.347, 11.227, 12.78], [2.159, 10.917, 14.509], [6.936, 4.499, 5.948], [8.93, 3.457, 2.105], [1.715, 3.032, 3.729], [8.477, 3.04, 4.551], [10.387, 3.332, 13.303], [9.339, 9.642, 0.069], [3.659, 12.642, 3.269], [6.187, 11.293, 0.37], [13.287, 5.177, 1.381], [13.755, 7.11, 10.067], [0.021, 9.391, 10.95], [0.434, 1.117, 7.143], [7.923, 12.214, 7.196], [2.38, 8.698, 1.169], [4.606, 6.804, 10.261], [4.562, 0.35, 6.84], [4.157, 8.037, 4.25], [3.986, 3.642, 7.262], [9.615, 5.772, 1.701], [8.78, 8.355, 4.57], [10.383, 9.968, 3.219], [13.141, 3.441, 10.144], [13.023, 2.705, 1.388], [14.234, 11.716, 3.095], [3.619, 14.342, 14.105], [2.311, 11.751, 5.324]], "Sb": [[11.092, 6.998, 10.226], [2.521, 12.713, 9.315], [7.252, 1.096, 13.804], [10.549, 1.721, 0.863], [0.761, 4.856, 9.803], [11.335, 14.521, 4.767], [12.935, 6.113, 13.484], [8.946, 14.112, 3.018], [6.392, 5.225, 13.407], [7.641, 13.106, 11.904], [10.015, 5.994, 13.661], [11.037, 4.487, 8.903], [12.63, 5.147, 6.501], [6.694, 10.569, 10.866], [6.487, 3.255, 0.98], [9.824, 0.539, 8.959]], "Te": [[4.572, 10.059, 2.503], [0.635, 3.993, 6.997], [9.673, 6.698, 6.469], [4.988, 1.146, 12.203], [8.816, 12.275, 14.518], [2.227, 9.598, 9.517], [7.207, 6.803, 9.871], [11.354, 9.775, 12.808], [12.078, 12.523, 1.637], [13.225, 0.985, 9.262], [7.218, 0.738, 4.962], [8.59, 2.623, 11.568], [6.53, 3.123, 8.11], [0.849, 13.445, 11.555], [10.69, 2.425, 5.834], [14.06, 1.551, 3.426], [2.905, 0.578, 4.623], [8.327, 11.57, 4.016], [1.963, 9.102, 5.512], [11.82, 14.187, 12.691], [13.03, 10.837, 9.221], [14.439, 2.12, 13.845], [1.738, 7.784, 12.93], [11.74, 6.357, 3.132], [1.022, 5.786, 2.453], [4.165, 4.508, 11.632], [7.054, 14.12, 9.048], [12.284, 10.235, 5.156], [2.626, 1.046, 8.82], [8.837, 10.113, 8.97], [4.209, 11.864, 13.021], [7.535, 7.007, 2.682], [13.789, 7.588, 7.409], [1.564, 12.998, 1.48], [4.551, 12.165, 6.824], [3.921, 6.423, 7.691], [14.265, 9.398, 1.691], [5.628, 14.02, 1.406], [2.868, 2.377, 1.317], [6.392, 8.972, 5.882], [7.152, 8.99, 13.182], [4.643, 4.292, 4.639], [4.637, 6.546, 0.634], [10.639, 13.041, 7.146], [0.535, 12.547, 7.206]]}}, "run_times": ["melt and quench on a learned NEP in LAMMPS, and an anneal on PET-MAD-S 1.6, 6 runs (100 atoms): 805 to 1,457 s each on 4 vCPUs (AMD EPYC, Intel Xeon).", "r²SCAN+rVV10 relaxation in VASP, 6 runs (100 atoms): 485 to 1,914 s each on 16 vCPUs (AMD EPYC, Intel Xeon).", "r²SCAN response to a field in VASP, with no result, 2 runs: 57 s each on 16 vCPUs (Intel Xeon).", "r²SCAN+rVV10 elastic constants in VASP, 6 runs (100 atoms): 802 to 2,007 s each on 16 vCPUs (AMD EPYC, Intel Xeon).", "HSE06 levels in VASP, 4 runs (100 atoms): 127 to 235 s each on 16 vCPUs (Intel Xeon).", "r²SCAN optical spectrum in VASP, 4 runs (100 atoms): 527 to 781 s each on 16 vCPUs (AMD EPYC).", "r²SCAN response to a field in VASP, 2 runs (100 atoms): 1,624 to 2,163 s each on 16 vCPUs (Intel Xeon).", "r²SCAN+rVV10 force constants in VASP, 2 runs (100 atoms): 603 to 796 s each on 16 vCPUs (AMD EPYC)."]}